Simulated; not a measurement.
{"formula": "Ca2Zn3In", "space_group": "Fmmm", "property": "Bader charges", "method": {"name": "r²SCAN, with Bader's analysis of the density", "program": "our DFT code", "known_error": "In our tests on over 100 crystals, our DFT code's and VASP's mean charges of an element differed by 0.01 e in the median, and by about 0.3 e at most, in perchlorates, where our DFT code's match a calculation with all the electrons."}, "notes": ["A Bader charge is not an oxidation state: in a salt it's usually smaller, and in an alloy it also counts how the atoms share the space.", "Our own script averages the atoms' charges, and gives any maximum of the density on a bond between two like atoms of a non-metal or metalloid to those atoms.", "Electrons between the atoms, as in an electride, count as an atom's unless the density has a maximum there."], "caution": "The crystal's structure or ground state is in some doubt; see the notes after the results.", "values": {"mean_charges_e": {"Ca": 1.36, "Zn": -0.62, "In": -0.87}, "mean_basin_volumes_Å3": {"Ca": 14.7, "Zn": 24.7, "In": 32.5}}, "structure": {"cell": {"a": 7.404, "b": 9.208, "c": 15.963}, "sites": [["Ca", "8f", 0.25, 0.25, 0.25], ["Ca", "8g", 0.2462, 0, 0], ["Zn", "8i", 0, 0, 0.162], ["Zn", "16m", 0, 0.2431, 0.0807], ["In", "8i", 0, 0, 0.3341]], "relaxed_in": "r²SCAN", "starting_structure": "a calculated one from the Alexandria database"}, "ground_state": {"method": "r²SCAN", "program": "our DFT code", "energy_above_hull_meV_per_atom": 34, "magnetic_order": "none"}, "notes_on_the_results": {"notes": ["The remaining notes are on the crystal's structure and ground state.", "Another structure of this formula, one built by analogy with a form of Ca₂Zn₃Ga, in space group Cm, lies 26 meV per atom below the crystal."]}, "run_times": {"this_property": ["Our DFT code, r²SCAN single point with Bader charges (12 atoms, 320 k-points): 49 s on 4 vCPUs (AMD EPYC)."]}}